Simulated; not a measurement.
{"formula": "KVOF3", "space_group": "Pnma", "property": "electric field gradients and quadrupole couplings", "method": {"name": "r²SCAN+U (U = 1 eV on V)", "program": "dft", "known_error": "In our tests on 74 crystals, none a known magnet or with a U, 83 quadrupole couplings lay typically 10% from the measured ones, but small ones can be far off, and in four salts with nearly degenerate d orbitals Fe's Mössbauer splittings were mostly 1.6 to 3 times too large."}, "notes": ["The gradients are for atoms at rest. Vzz is the tensor's principal value of largest size. A coupling is the size of eQVzz/h, for the isotope's tabulated quadrupole moment Q (Stone, IAEA, INDC(NDS)-0833, 2021). A site's number counts its element's sites in the structure's order.", "The gradients are those of the magnetic state, whose order, uneven filling of the orbitals or slight distortion can give a site a gradient or an asymmetry that the structure's symmetry forbids. Where it makes a site's atoms differ, the largest is given. An NQR line leaves out the hyperfine field of that order, which would split it.", "The remaining notes are on the crystal's structure and ground state.", "In our tests on five chlorides and bromides, the gap in r²SCAN with a U was up to 1.5 eV too narrow. We have tested no fluoride, whose gap may be several eV too narrow.", "r²SCAN+U can choose the wrong magnetic order, or give one to a crystal that really has none.", "A U can give moments to a compound with one d electron that really has none, as it does the metal SrVO₃, and VO₂, whose ions really pair."], "caution": "The crystal's structure or ground state is in some doubt; see the notes after the results.", "values": {"sites": {"K1": {"Vzz_1e21_V_per_m2": -0.9, "asymmetry": 0.5, "isotope": "39K", "quadrupole_coupling_size_MHz": 1.32, "highest_NQR_line_MHz": 0.686}, "K2": {"Vzz_1e21_V_per_m2": 1.47, "asymmetry": 0.27, "isotope": "39K", "quadrupole_coupling_size_MHz": 2.14, "highest_NQR_line_MHz": 1.08}, "V": {"Vzz_1e21_V_per_m2": -4.92, "asymmetry": 0.24, "Vzz_axis": "at 88° to its shortest bond (to O)", "isotope": "51V", "quadrupole_coupling_size_MHz": 6.18, "highest_NQR_line_MHz": 1.32}, "O": {"Vzz_1e21_V_per_m2": -2.24, "asymmetry": 0.67, "isotope": "17O", "quadrupole_coupling_size_MHz": 1.39, "highest_NQR_line_MHz": 0.388}, "F1": {"Vzz_1e21_V_per_m2": 9.29, "asymmetry": 0.46}, "F2": {"Vzz_1e21_V_per_m2": 10.8, "asymmetry": 0.12}, "F3": {"Vzz_1e21_V_per_m2": 7.82, "asymmetry": 0.24}, "F4": {"Vzz_1e21_V_per_m2": 6.04, "asymmetry": 0.7}}}, "structure": {"cell": {"a": 7.185, "b": 7.531, "c": 13.127}, "sites": [["K", "4c", 0.0895, 0.25, 0.1036], ["K", "4c", 0.3259, 0.25, 0.6419], ["V", "8d", 0.135, 0.0038, 0.3953], ["O", "8d", 0.1217, 0.038, 0.2755], ["F", "4c", 0.2, 0.25, 0.4385], ["F", "4c", 0.4304, 0.25, 0.8911], ["F", "8d", 0.1159, 0.0541, 0.9185], ["F", "8d", 0.1229, 0.5372, 0.5615]], "relaxed_in": "r²SCAN+U (U = 1 eV on V)", "starting_structure": "a calculated one from the Materials Project"}, "ground_state": {"method": "r²SCAN+U", "program": "dft", "energy_above_hull_meV_per_atom": 0, "magnetic_order": "antiferromagnetic"}, "notes_on_the_results": {"notes": ["By Löwdin's projections, V's d orbitals hold 3.15 electrons, and dxy + dx²−y² − (dxz + dyz)/2 − dz² is −0.17, with z along the axis of Vzz. These counts move charge from anions to cations, so they compare only between sites with like neighbours, and to about 0.03 electron. A positive imbalance makes Vzz more positive, but uneven p orbitals, which aren't counted, often outweigh it.", "The remaining notes are on the crystal's structure and ground state.", "The electrons with a U may settle in several states, and this is the lowest that a search found in this cell."]}, "run_times": {"this_property": ["r²SCAN+U single point with electric field gradients (48 atoms, 72 k-points, spin-polarised): 90 s on 16 vCPUs (AMD EPYC).", "r²SCAN+U single point (48 atoms, 72 k-points, spin-polarised): 1.9 min on 16 vCPUs (AMD EPYC).", "Together these used 55 vCPU-minutes."]}}